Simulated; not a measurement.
{"formula": "Rb2AgVS4", "space_group": "Fddd", "property": "the gap and the moments in HISS, a hybrid with two range separations", "method": {"name": "a middle-range hybrid, starting from the crystal as relaxed in r²SCAN+rVV10", "program": "dft", "run_in": "HISS", "in_general": "HISS has exact exchange only at middle range (Lucero et al., 2012). Spin–orbit coupling and zero-point motion are left out. Allowing for those, in our tests it usually beat HSE06 in main-group semiconductors above 1.5 eV (tetrahedral ones mostly within 0.3), copper and silver halides, and wide-gap ionic crystals, though there it stays too narrow. Narrower gaps were too wide, and transition-metal oxides' by up to 3 eV. The DFT code gives the levels and the moments, and our own scripts find the band edges among them.", "caveats": ["The authors of HISS fitted its three parameters partly to the band gaps of a small set of solids, and this crystal may have been among them."]}, "notes": ["The DFT code calculated the crystal as relaxed in r²SCAN+rVV10, with no atom moved, in HISS, which has exact exchange only at middle range, on PBE: at most 36%, where two electrons are 0.8 Å apart, and none where they meet or are far apart."], "structure": {"origin_choice": 2, "cell": {"a": 5.784, "b": 13.261, "c": 22.892}, "sites": [["Rb", "16g", 0.125, 0.125, 0.4439], ["Ag", "8a", 0.125, 0.125, 0.125], ["V", "8b", 0.125, 0.125, 0.625], ["S", "32h", 0.0796, 0.2773, 0.9309]], "relaxed_in": "r²SCAN+rVV10", "starting_structure": "a measured one from the Crystallography Open Database"}, "values": {"band_gap_by_HISS_in_eV": 2.69, "excess_of_the_least_direct_gap_over_the_band_gap_by_HISS_in_eV": 0.16}, "notes_on_the_results": {"notes": ["Band gap (HISS): 2.69 eV, indirect, from a point near k = (0.49, 0, 0.01) to a point near k = (0, 0.67, 0). The least direct gap is 2.85 eV, at a point near k = (0.49, 0, 0.01). r²SCAN+rVV10's own gap is 1.57 eV, from a point near k = (0.49, 0, 0.01) to Γ, and its least direct gap is 1.68 eV. Here k is in the reciprocal axes of the conventional cell."]}, "run_times": {"this_calculation": ["HISS single point with band energies (16 atoms, 30 k-points, bands at 4 k-points): 4.2 min on 16 vCPUs (Intel Xeon)."]}}